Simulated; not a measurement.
{"formula": "B3S3Br3", "space_group": "P2_1/c", "property": "band gap", "method": {"name": "HSE06, without phonons or spin–orbit coupling, but for the values that name the coupling", "program": "dft", "known_error": "In our tests on crystals of molecules or rare-gas atoms, HSE06's gap was 2 to 4.6 eV narrower than our G₀W₀'s and 3.8 narrower than one measured band gap, though 0.3 above one edge of absorption."}, "notes": ["Coordinates of k are in the reciprocal axes of the conventional cell."], "structure": {"cell": {"a": 13.724, "b": 4.012, "c": 17.821, "beta": 115.58}, "sites": [["B", "4e", 0.1215, 0.2098, 0.1664], ["B", "4e", 0.2612, 0.0294, 0.5941], ["B", "4e", 0.3345, 0.0218, 0.7746], ["S", "4e", 0.132, 0.2157, 0.5707], ["S", "4e", 0.2155, 0.2171, 0.7731], ["S", "4e", 0.3704, 0.588, 0.1919], ["Br", "4e", 0.012, 0.508, 0.3477], ["Br", "4e", 0.2869, 0.5596, -0.0017], ["Br", "4e", 0.4429, 0.5834, 0.3841]], "relaxed_in": "r²SCAN+rVV10", "starting_structure": "a measured one from the Crystallography Open Database"}, "values": {"band_gap_eV": 4.41, "gap_type": "indirect", "valence_top_at": "zone-boundary point k = (0.5, 0, 0)", "conduction_bottom_at": "zone-boundary point k = (0, 0.5, 0.5)", "least_direct_gap_eV": 4.48, "least_direct_gap_at": "zone-boundary point k = (0.5, 0, 0)", "band_gap_with_spin_orbit_eV": 4.36}, "ground_state": {"method": "r²SCAN+rVV10", "program": "dft", "energy_above_hull_meV_per_atom": 0, "band_gap_eV": 3.63, "magnetic_order": "none"}, "notes_on_the_results": {"notes": ["The gap with spin–orbit coupling is HSE06's, less the 0.05 eV that the coupling takes from the gap in r²SCAN on this structure.", "The remaining notes are on the crystal's structure and ground state.", "Its volume ends 6% smaller than in the measured structure from which it began. The calculation leaves out thermal and zero-point expansion."]}, "run_times": {"this_property": ["HSE06 single point with band energies (36 atoms, 15 k-points, bands at 9 k-points): 40 s on 32 vCPUs (AMD EPYC).", "r²SCAN single point, 2 runs (36 atoms): 7 s (18 k-points) and 14 s (56 k-points) on 16 vCPUs (AMD EPYC).", "r²SCAN single point with band energies, 3 runs (36 atoms, 18 k-points): from 10 s (bands at 11 k-points) to 20 s (bands at 43 k-points) on 16 vCPUs (AMD EPYC), summing to 49 s.", "r²SCAN+SOC single point with band energies (36 atoms, 18 k-points, with a search for the band edges over many further k-points): 38 s on 16 vCPUs (AMD EPYC).", "Together these used 50 vCPU-minutes.", "Of these, the runs added for a study of the band edges with spin–orbit coupling (methods run: r²SCAN, r²SCAN+SOC) used 29 vCPU-minutes.", "A calculation may also rest on runs that weren't added for it."]}}